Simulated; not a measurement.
{"formula": "WMnRuGa", "space_group": "F-43m", "property": "orbital make-up of the electronic states", "method": {"name": "r²SCAN, with Löwdin's projections of the states", "program": "our DFT code", "known_error": "In our tests on 61 crystals, our DFT code and VASP agreed within 0.05 eV on a centre and 1 point on a share nine times in ten, but another choice of orbitals often changes a share by 10 to 60% of itself, and typically moves a centre by 0.1 eV, or by 0.3 for an early metal's d and 0.7 for a metal's p."}, "notes": ["Our DFT code projects the states on free atoms' orbitals, made orthogonal by Löwdin's method, and our own script averages over energy, so counts and shares are approximate.", "A shell's centre is the mean energy of the middle 80% of its filled states, over all its element's atoms, and its marks are the means around their 10% and 90% points. Its count includes its share of the bonds, so a formally empty shell has one too.", "Energies are from the Fermi level, and states are counted down to −12 eV, or −17 for W 5d, Ga 4s and Ga 4p. A shell may have gaps between its marks, so its centre is a mean and needn't be a level. Weight in a distant band can pull a mark far out, and the centre too.", "Densities of states are of both spins, and are converged to about 5%, except beside narrow peaks and in dips. Those at the Fermi level are averaged over about 0.1 eV, so beside a steep edge they take in its tail.", "The rest of the states lies in shells that aren't named, such as most elements' outer s, or in no orbital, as between the atoms. Most metals' empty p shells aren't projected on, so their neighbours' counts and shares take in part of that weight.", "These states are calculated without spin–orbit coupling, which would split W 5d."], "structure": {"cell": {"a": 5.985}, "sites": [["W", "4a", 0, 0, 0], ["Mn", "4c", 0.25, 0.25, 0.25], ["Ru", "4d", 0.75, 0.75, 0.75], ["Ga", "4b", 0.5, 0.5, 0.5]], "relaxed_in": "r²SCAN", "starting_structure": "a calculated one from the Open Quantum Materials Database"}, "values": {"filled_shells": {"W 5d": {"electrons_per_atom": 4.7, "centre_eV": -3.69, "lower_mark_eV": -6.1, "upper_mark_eV": -1.9}, "Mn 3d": {"electrons_per_atom": 6.0, "centre_eV": -1.65, "lower_mark_eV": -4.2, "upper_mark_eV": -0.6}, "Ru 4d": {"electrons_per_atom": 7.4, "centre_eV": -3.42, "lower_mark_eV": -5.6, "upper_mark_eV": -1.0}, "Ga 4s": {"electrons_per_atom": 1.1, "centre_eV": -8.1, "lower_mark_eV": -9.6, "upper_mark_eV": -3.1}, "Ga 4p": {"electrons_per_atom": 2.4, "centre_eV": -4.23, "lower_mark_eV": -6.6, "upper_mark_eV": -1.8}}, "states_at_the_fermi_level_per_eV_per_atom": 0.13, "mean_states_per_eV_per_atom_in_ranges_from_the_fermi_level": {"−1.5 to 0 eV": 0.96, "−0.3 to 0 eV": 0.18, "0 to 0.3 eV": 0.11, "0 to 1.5 eV": 0.88}, "shares_at_the_fermi_level_percent": {"Mn 3d": 41, "W 5d": 33, "Ru 4d": 18, "Ga 4p": 4, "the rest": 4}, "states_at_the_fermi_level_per_eV_per_atom_of_its_element": {"W 5d": 0.18, "Mn 3d": 0.22, "Ru 4d": 0.096, "Ga 4s": 0.001, "Ga 4p": 0.021}}, "ground_state": {"method": "r²SCAN", "program": "our DFT code", "energy_above_hull_meV_per_atom": 166, "magnetic_order": "none"}, "notes_on_the_results": {"notes": ["Within 1.5 eV of the Fermi level the density of states, per eV and atom and averaged over about 0.1 eV, is highest (2.50) at +1.05 eV. Within 1.5 eV of the Fermi level it is lowest (0.10) at +0.25 eV."]}, "run_times": {"this_property": ["Our DFT code, r²SCAN single point with density of states (4 atoms, 10×10×10 k-mesh, 19×19×19 k-mesh for the density of states): 31 s on 4 vCPUs (Intel Xeon)."]}}